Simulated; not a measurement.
{"formula": "Ti8CN7", "space_group": "Fm-3m", "property": "a calculation that gave no result", "of": {"calculation": "a search for hops corrected by DFT", "settings": {"ion": "N", "by": "interstitial", "directions": 1}}, "method": {"name": "a search for hops corrected by DFT, for the crystal as relaxed in r²SCAN", "program": "UPET 0.3.1, and the DFT code"}, "structure": {"cell": {"a": 8.488}, "sites": [["Ti", "8c", 0.25, 0.25, 0.25], ["Ti", "24e", 0.2475, 0, 0], ["C", "4a", 0, 0, 0], ["N", "4b", 0.5, 0.5, 0.5], ["N", "24d", 0, 0.25, 0.25]], "relaxed_in": "r²SCAN", "starting_structure": "an ordered model of a disordered alloy, made by putting other elements into a structure from the Materials Project or the Crystallography Open Database and relaxing it with the learned potential PET-OMat"}, "ground_state": {"method": "r²SCAN", "program": "dft", "energy_above_hull_meV_per_atom": 1, "magnetic_order": "none"}, "notes_on_the_results": {"notes": ["No barrier is given for interstitial N, since DFT didn't settle the saddle in 10 steps from the learned potential's structure. The search ran in the learned potential PET-MAD, in a supercell of 64 atoms that repeats every 8.5 Å, with the crystal's lattice held. The interstitial is neutral, since the crystal is a metal. As the potential relaxes it in this supercell, without DFT, the interstitial can rest in several forms. Form A is at (0.09, 0.41, 0.41), with 1 C at 1.35 Å and 4 Ti at 1.91 to 2.08 Å. Form B, which is 0.58 eV higher, is at (0.00, 0.19, 0.31), with 4 Ti at 1.90 to 2.13 Å and 1 N at 1.34 Å. Form C, which is 0.98 eV higher, is at (0.06, 0.06, 0.50), with 4 Ti at 1.89 to 2.18 Å and 1 N at 1.32 Å. Form D, which is 0.99 eV higher, is at (0.06, 0.30, 0.30), with 3 Ti at 1.89 to 1.93 Å and 1 N at 1.34 Å. In r²SCAN, form A is the lowest, and form B is 0.51 eV higher and form D is 0.87 eV higher. Energies are counted from the interstitial's lowest form, and the potential's values, in the same supercell, are in brackets. Those, and the lengths of the hops, come from structures that the potential relaxed and DFT didn't. The interstitial's hops calculated in r²SCAN are one from form D to form D, in which 2 atoms move together, by 0.83 and 0.83 Å, with its saddle at 0.87 eV (0.99); one from form A to form D, in which 2 atoms move together, by 2.09 and 0.83 Å, at 0.93 eV (1.01). DFT's steps broke off before they had settled the saddle at 0.93 eV, so that energy is only the last step's, and is no result. The potential's own energies, on structures that it relaxed and DFT didn't, give 1.01 eV in this supercell. Taken as they stand, DFT's give a path in the (1 1 −1) plane at 0.93 eV. That figure comes from a run that broke down, so it is no result. The potential's own figures are also in doubt, since the interstitial's forms shift against each other by 0.64 eV between supercells of 64 and 256 atoms. Within one search, any second potential only recalculates the energies, with no atom moved, and its figures aren't given here."]}, "run_times": {"this_calculation": ["The learned potential PET-MAD, relaxations and nudged elastic bands for an interstitial's hops (65 atoms, at least 8 paths, minima and saddles relaxed again with 257 atoms): 33 min on 16 vCPUs (AMD EPYC).", "The learned potential PET-MAD, finite-difference Hessian to precondition DFT's steps, 5 runs (65 atoms): 74 to 82 s each on 4 vCPUs (AMD EPYC), summing to 6.5 min.", "r²SCAN single point, 19 runs (65 atoms, 5×5×5 k-mesh): 31 s to 2.9 min each on 16 vCPUs, summing to 36 min.", "Together these used 19 vCPU-hours."]}}